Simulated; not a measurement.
{"formula": "La2NiCuGe2", "space_group": "P-6m2", "property": "relaxed structure and formation energy", "method": {"name": "r²SCAN", "program": "dft", "known_error": "On alloys and other crystals with few anions or none in our tests, it missed measured formation enthalpies by 0.05 eV per atom and volumes by 1.5% on average. Its competing phases and elements may have used any of our builds. Put on one zero, their energies agreed within 0.13 meV per atom in nine of ten, but about one magnetic run in fifty ended in another state."}, "notes": ["A learned potential took the relaxation's first steps, and DFT finished it. No distortion of lower symmetry was looked for, except any that an order of spins or orbitals brings, so the crystal may be unstable against one.", "The hull is built from a list of measured and predicted phases of these elements, in the same method. Most of those were relaxed by a learned potential and then loosely by DFT, which in a few left the potential's cell as it was.", "In our tests the cohesive energies of 22 transition metals missed by 0.4 eV per atom on average, and a compound carries its elements' errors in proportion.", "The states at the Fermi level are averaged over about 0.1 eV.", "A label such as Ge1 counts that element's sites, in the structure's order.", "The formation energy is relative to double hcp La, ferromagnetic fcc Ni, fcc Cu and diamond Ge.", "Our list of phases has no other structure of this formula, so none was compared."], "values": {"formation_energy_eV_per_atom": -0.746, "energy_above_hull_meV_per_atom": 9, "cohesive_energy_eV_per_atom": 4.77, "band_gap_eV": 0.0, "states_at_fermi_level_per_eV_per_atom": 0.41, "unenhanced_sommerfeld_coefficient_mJ_per_K2_per_mol_of_atoms": 0.96, "density_g_per_cm3": 6.96, "volume_Å3_per_atom": 21.7, "magnetic_order": "none", "dimensions_of_bonding": 3, "is_polar": false, "nearest_neighbours_Å": {"Cu–Ge": 2.42, "Ni–Ge": 2.42, "La–Ni": 3.19}, "neighbours": {"La": "3 Ni at 3.19 Å, 6 Ge (3 at 3.19 and 3 at 3.27 Å) and 3 Cu at 3.27 Å", "Ni": "3 Ge at 2.42 Å and 6 La at 3.19 Å", "Cu": "3 Ge at 2.42 Å and 6 La at 3.27 Å", "Ge1": "3 Cu at 2.42 Å and 6 La at 3.27 Å", "Ge2": "3 Ni at 2.42 Å and 6 La at 3.19 Å"}, "lowest_mixture_of_other_formulas": [{"formula": "LaCuGe", "space_group": "P6_3/mmc", "share_of_atoms": 0.5, "formation_energy_eV_per_atom": -0.743, "structure_is_by_analogy": true}, {"formula": "LaNiGe", "space_group": "I4_1md", "share_of_atoms": 0.5, "formation_energy_eV_per_atom": -0.765, "structure_is_by_analogy": true}], "energy_above_that_mixture_meV_per_atom": 9}, "structure": {"cell": {"a": 4.2, "c": 8.523}, "sites": [["La", "2g", 0, 0, 0.2427], ["Ni", "1c", "1/3", "2/3", 0], ["Cu", "1f", "2/3", "1/3", 0.5], ["Ge", "1d", "1/3", "2/3", 0.5], ["Ge", "1e", "2/3", "1/3", 0]], "relaxed_in": "r²SCAN", "before_relaxation": {"source": "a calculated one from the Open Quantum Materials Database", "space_group": "P-6m2", "cell": {"a": 4.233, "c": 8.467}, "sites": [["La", "2g", 0, 0, 0.2429], ["Ni", "1c", "1/3", "2/3", 0], ["Cu", "1f", "2/3", "1/3", 0.5], ["Ge", "1d", "1/3", "2/3", 0.5], ["Ge", "1e", "2/3", "1/3", 0]]}}, "notes_on_the_results": {"notes": ["No lower state came from starting with parallel or opposed spins."]}, "run_times": {"relaxation_and_ground_state": ["The learned potential PET-OMat, first guess at the structure, which DFT may not use (6 atoms): 11 s on 4 vCPUs (AMD EPYC).", "r²SCAN single point, 8 runs: from 9 s (6 atoms, 324 k-points, light settings) to 40 s (12 atoms, 162 k-points, spin-polarised, light settings) on 4 vCPUs (Intel Xeon), summing to 2.5 min.", "r²SCAN single point, 2 runs (12 atoms, 200 k-points, spin-polarised, light settings): 31 to 32 s each on 16 vCPUs (Intel Xeon).", "r²SCAN relaxation (6 atoms, 405 k-points, 5 steps): 19 s on 4 vCPUs (Intel Xeon).", "r²SCAN single point with band energies (6 atoms, 500 k-points, bands at 158 k-points): 31 s on 4 vCPUs (Intel Xeon).", "Together these used 31 vCPU-minutes."]}}